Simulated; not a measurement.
{"formula": "Li5Mn3Cr2O10", "space_group": "P-1", "property": "electric field gradients and quadrupole couplings", "method": {"name": "r²SCAN+U (U = 1.7 eV on Mn and 1 eV on Cr)", "program": "dft", "known_error": "In our tests on 74 crystals, none a known magnet or with a U, 83 quadrupole couplings lay typically 10% from the measured ones, but small ones can be far off, and in four salts with nearly degenerate d orbitals Fe's Mössbauer splittings were mostly 1.6 to 3 times too large."}, "notes": ["The gradients are for atoms at rest. Vzz is the tensor's principal value of largest size. A coupling is the size of eQVzz/h, for the isotope's tabulated quadrupole moment Q (Stone, IAEA, INDC(NDS)-0833, 2021). A site's number counts its element's sites in the structure's order.", "The gradients are those of the magnetic state, whose order, uneven filling of the orbitals or slight distortion can give a site a gradient or an asymmetry that the structure's symmetry forbids. Where it makes a site's atoms differ, the largest is given. An NQR line leaves out the hyperfine field of that order, which would split it.", "The remaining notes are on the crystal's structure and ground state.", "In our tests on oxides, the gap in r²SCAN with a U missed measured ones by 0.5 eV on average, and was about as often too wide as too narrow.", "r²SCAN+U can choose the wrong magnetic order, or give one to a crystal that really has none."], "caution": "Some of these results are doubtful; see the notes after them.", "structure": {"cell": {"a": 5.127, "b": 5.135, "c": 7.636, "alpha": 104.16, "beta": 108.24, "gamma": 99.49}, "sites": [["Li", "1a", 0, 0, 0], ["Li", "2i", 0.2253, 0.1085, 0.7244], ["Li", "2i", 0.425, 0.7059, 0.9192], ["Mn", "1g", 0, 0.5, 0.5], ["Mn", "2i", 0.3926, 0.1938, 0.395], ["Cr", "2i", 0.1927, 0.601, 0.1926], ["O", "2i", 0.029, 0.2698, 0.2677], ["O", "2i", 0.1857, 0.3667, 0.9492], ["O", "2i", 0.2132, 0.8235, 0.4605], ["O", "2i", 0.3832, 0.9507, 0.1631], ["O", "2i", 0.4148, 0.4269, 0.645]], "relaxed_in": "r²SCAN+U (U = 1.7 eV on Mn and 1 eV on Cr)", "starting_structure": "a calculated one from the Alexandria database"}, "values": {"sites": {"Li1": {"Vzz_1e21_V_per_m2": 0.114, "asymmetry": 0.61, "isotope": "7Li", "quadrupole_coupling_size_MHz": 0.11, "highest_NQR_line_MHz": 0.058}, "Li2": {"Vzz_1e21_V_per_m2": -0.077, "asymmetry": 0.66, "isotope": "7Li", "quadrupole_coupling_size_MHz": 0.074, "highest_NQR_line_MHz": 0.04}, "Li3": {"Vzz_1e21_V_per_m2": -0.092, "asymmetry": 0.85, "isotope": "7Li", "quadrupole_coupling_size_MHz": 0.089, "highest_NQR_line_MHz": 0.05}, "Mn1": {"Vzz_1e21_V_per_m2": 2.07, "asymmetry": 0.89, "Vzz_axis": "at 79° to its shortest bond (to O)", "isotope": "55Mn", "quadrupole_coupling_size_MHz": 16.5, "highest_NQR_line_MHz": 4.45}, "Mn2": {"Vzz_1e21_V_per_m2": -1.52, "asymmetry": 0.31, "Vzz_axis": "at 79° to its shortest bond (to O)", "isotope": "55Mn", "quadrupole_coupling_size_MHz": 12.1, "highest_NQR_line_MHz": 3.56}, "Cr": {"Vzz_1e21_V_per_m2": 1.48, "asymmetry": 0.6, "isotope": "53Cr", "quadrupole_coupling_size_MHz": 5.38, "highest_NQR_line_MHz": 2.85}, "O1": {"Vzz_1e21_V_per_m2": -2.56, "asymmetry": 0.71, "isotope": "17O", "quadrupole_coupling_size_MHz": 1.58, "highest_NQR_line_MHz": 0.439}, "O2": {"Vzz_1e21_V_per_m2": -4.38, "asymmetry": 0.31, "isotope": "17O", "quadrupole_coupling_size_MHz": 2.71, "highest_NQR_line_MHz": 0.798}, "O3": {"Vzz_1e21_V_per_m2": -3.87, "asymmetry": 0.86, "isotope": "17O", "quadrupole_coupling_size_MHz": 2.4, "highest_NQR_line_MHz": 0.649}, "O4": {"Vzz_1e21_V_per_m2": -5.6, "asymmetry": 0.59, "isotope": "17O", "quadrupole_coupling_size_MHz": 3.46, "highest_NQR_line_MHz": 0.981}, "O5": {"Vzz_1e21_V_per_m2": -3.12, "asymmetry": 0.63, "isotope": "17O", "quadrupole_coupling_size_MHz": 1.93, "highest_NQR_line_MHz": 0.543}}}, "ground_state": {"method": "r²SCAN+U", "program": "dft", "energy_above_hull_meV_per_atom": 42, "magnetic_order": "antiferromagnetic"}, "notes_on_the_results": {"notes": ["By Löwdin's projections, Mn1's d orbitals hold 5.08 electrons, and dxy + dx²−y² − (dxz + dyz)/2 − dz² is +0.16, with z along the axis of Vzz; Mn2's d orbitals hold 5.09 electrons, and dxy + dx²−y² − (dxz + dyz)/2 − dz² is −0.33, with z along the axis of Vzz. These counts move charge from anions to cations, so they compare only between sites with like neighbours, and to about 0.03 electron. A positive imbalance makes Vzz more positive, but uneven p orbitals, which aren't counted, often outweigh it.", "Where the asymmetry is near 1, Vzz's sign and axis say little.", "The remaining notes are on the crystal's structure and ground state.", "The electrons with a U may settle in several states, and this is the lowest that a search found in this cell."]}, "run_times": {"this_property": ["r²SCAN+U single point with electric field gradients (40 atoms, 120 k-points, spin-polarised): 1.7 min on 16 vCPUs (Intel Xeon).", "r²SCAN+U single point (40 atoms, 120 k-points, spin-polarised): 3.6 min on 16 vCPUs (Intel Xeon).", "Together these used 85 vCPU-minutes."]}}